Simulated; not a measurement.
{"material": "amorphous SiO₂/largely crystalline HfO₂ with an oxide layer of 75% V and 25% Ge", "family": "dipole layers between amorphous silica and largely crystalline hafnia", "design": {"dopant": "Ge", "codopant": "V", "share": 75}, "added_cations_1e14_per_cm2": {"Ge": 1.81, "V": 5.44}, "method": "Learned potentials made this structure. NEP89 quenched the two films, and PET-MAD relaxed them, and then, with every mass set to 25 u, melted the middle of the stack at 5000 K, held it at 3200 K for 4.5 ps, cooled it to 1400 K in 9 ps and then to 100 K, and relaxed it. r²SCAN at 500 eV (PAW, Γ point, dipole correction) then relaxed it for up to 12 steps, towards 0.12 eV/Å. Atoms tagged 0 stayed where the potentials put them, and those tagged 2 moved as one body. The undoped stacks' and crystalline oxides' values were calculated beforehand in the DFT code, with the same PAW files. A threshold shift is the vacuum step of a blank, which is the same stack with a layer of HfO₂, less this stack's.", "check_against_measurements": "This method missed its check: for six elements, differences between mean shifts were 0.32 V off, where 0.25 was allowed and predicting no change gives 0.44. That supports a large change's direction, and not its size. The other quantities are unchecked. No measured shift was compared for Ge. No measured shift was compared for V.", "limits": "There is no silicon channel, gate metal or fixed charge, and the layer was put at the interface by hand. The potentials have no explicit long-range electrostatics. PET-MAD's energies favour large dipoles more than r²SCAN's do, so it probably exaggerates differences between layers. The slab's free faces can set its gap. The melt's height is fixed by an assumed volume for each oxide, which the added thickness mostly repeats.", "note": "This is one small glass. Its step scatters from glass to glass by 0.6 to 1.2 V, depending on the layer, so only the mean of many is a prediction. A state's shares are as the DFT code divides it among the atoms, and another division would give other shares.", "zero_of_the_shifts": "The blank only adds HfO₂ to HfO₂, which should shift nothing, yet its vacuum step lies 0.26 ± 0.05 V from that of the stack with no layer, for an unknown cause. So the zero of these shifts is unsure by about that much, and those from the blank were mostly more negative than the measured ones.", "threshold_shift_of_all_cells_V": {"mean": -0.283, "standard_error": 0.065, "cells": 126, "mean_from_the_stack_with_no_layer": -0.012}, "r2SCAN": {"vacuum_step_hafnia_less_silica_eV": -0.304, "slab_gap_eV": 1.52, "highest_filled_state_shares": {"O": 0.95, "Si": 0.0, "Hf": 0.05, "V": 0.0, "Ge": 0.0}, "lowest_empty_state_shares": {"O": 0.28, "Si": 0.02, "Hf": 0.0, "V": 0.7, "Ge": 0.0}, "threshold_shift_V": -1.255, "largest_force_left_eV_per_angstrom": 0.109, "dopants": {"Ge": {"effective_coordination_number": 4.83, "oxygen_bond_angstrom": 1.815, "share_of_its_oxygens_on_Si": 0.2, "share_of_its_oxygens_on_Hf": 0.8}, "V": {"effective_coordination_number": 3.89, "oxygen_bond_angstrom": 1.727, "share_of_its_oxygens_on_Si": 0.12, "share_of_its_oxygens_on_Hf": 0.76}}, "Si_O_Si_bridges": 45, "oxygens_on_one_Si": 6, "O_O_bonds": 0}, "structure_from_the_learned_potentials": {"cell_angstrom": [10.5, 10.5, 30.0], "elements": "O O Si O O O O Si Si O O Si O O O Si O O Si Si Si O O Si O O O Si O O Si Si O O O O O Si Si O O O Si Si O O Si O O Si O O O O O O O O O Si O Si Si O O O O Si Si O O Si O Hf O Hf O Hf Hf O O Hf Hf O O O O Hf O O O O O O O Hf O Hf O Hf O Hf O O Hf O O Hf O O O Hf O Hf O O O O O Hf O O O Hf O O O O Hf Hf O Hf Hf Hf O O O Hf O O O O O Hf O O O O O V O O Ge O Ge V O V O O O O O O V O O O V V O", "tags": "011101000101001110010010000011001100010010101110111010100001101011110111112211121121222211222112111112122111222222221111121112121221121222211222111111111111111111111111111", "positions_angstrom": [[2.293, 9.936, 7.337], [7.042, 0.453, 10.693], [2.808, 7.002, 11.639], [3.718, 3.372, 11.075], [10.026, 10.475, 7.542], [1.376, 6.645, 12.333], [7.614, 9.796, 6.234], [3.198, 8.731, 6.743], [0.568, 2.601, 8.81], [1.952, 0.35, 11.446], [9.346, 1.275, 5.446], [5.333, 5.866, 12.42], [1.461, 1.271, 8.818], [9.196, 4.045, 5.577], [6.072, 10.422, 16.198], [6.814, 5.844, 9.817], [9.275, 6.805, 12.285], [6.15, 9.936, 8.389], [1.002, 10.329, 8.237], [9.043, 3.791, 10.713], [3.392, 6.002, 7.619], [3.493, 7.612, 7.896], [10.25, 4.615, 11.418], [0.441, 7.893, 5.943], [5.853, 1.203, 6.428], [0.282, 7.858, 7.584], [1.754, 5.787, 7.686], [6.083, 5.442, 6.885], [7.469, 7.199, 10.422], [5.609, 5.469, 10.852], [0.398, 6.431, 8.395], [9.341, 2.633, 6.366], [7.939, 4.666, 9.904], [4.445, 0.185, 10.305], [2.081, 8.043, 5.671], [0.166, 2.857, 7.268], [4.703, 9.292, 6.261], [3.022, 4.337, 9.937], [6.062, 10.117, 6.773], [10.09, 9.16, 5.362], [8.311, 10.041, 18.855], [6.029, 2.026, 8.888], [4.305, 3.098, 12.588], [9.2, 10.286, 6.137], [0.744, 9.487, 9.641], [1.612, 3.694, 9.46], [0.544, 10.017, 11.18], [9.614, 5.577, 7.799], [9.616, 0.334, 11.163], [3.385, 10.052, 11.376], [9.727, 2.709, 9.734], [6.267, 6.156, 8.328], [3.211, 2.284, 13.479], [4.55, 5.86, 6.418], [2.831, 5.836, 10.527], [10.116, 6.56, 5.431], [7.469, 5.895, 6.112], [5.995, 3.833, 6.889], [8.076, 2.392, 7.346], [5.878, 0.528, 9.581], [3.003, 8.498, 11.034], [9.087, 5.544, 6.222], [8.153, 10.489, 11.752], [3.85, 4.76, 8.589], [0.331, 9.057, 12.458], [4.08, 6.86, 12.62], [4.863, 4.515, 13.189], [7.812, 7.415, 12.001], [6.465, 2.39, 7.371], [8.016, 0.805, 13.192], [0.234, 6.674, 9.96], [0.053, 6.2, 11.512], [6.46, 4.605, 20.978], [8.178, 0.685, 20.531], [4.684, 0.553, 22.629], [8.176, 1.815, 24.208], [9.724, 2.784, 17.675], [0.144, 8.775, 14.472], [4.754, 5.598, 20.492], [6.422, 2.966, 24.637], [6.318, 6.931, 20.12], [6.882, 8.598, 19.209], [9.922, 4.401, 23.106], [8.728, 2.399, 20.04], [4.683, 5.803, 22.624], [9.929, 0.524, 24.582], [1.172, 0.558, 22.625], [4.678, 7.062, 24.205], [4.541, 4.066, 18.976], [1.613, 10.272, 14.576], [9.931, 8.216, 24.635], [8.179, 8.531, 22.822], [4.681, 8.53, 22.817], [8.786, 7.616, 19.668], [8.22, 3.182, 11.994], [4.677, 1.815, 24.208], [5.214, 9.714, 18.804], [0.971, 6.086, 16.746], [3.818, 7.158, 19.408], [8.283, 3.985, 16.753], [4.566, 8.355, 16.748], [1.173, 1.816, 24.207], [3.564, 0.617, 15.788], [1.173, 3.282, 22.815], [1.175, 7.066, 24.202], [2.884, 9.823, 20.961], [0.655, 1.95, 15.53], [8.132, 5.813, 20.433], [6.432, 0.525, 24.58], [4.676, 3.277, 22.813], [2.925, 5.773, 24.567], [9.929, 9.653, 23.109], [8.172, 5.808, 22.625], [2.924, 4.396, 23.103], [8.173, 3.282, 22.817], [1.167, 5.806, 22.622], [1.963, 4.342, 16.052], [3.004, 4.625, 20.943], [6.49, 9.812, 20.965], [1.549, 0.359, 16.77], [3.01, 6.43, 17.015], [2.926, 8.213, 24.633], [0.779, 2.557, 20.14], [4.584, 0.318, 20.424], [0.892, 4.554, 18.531], [6.426, 5.773, 24.581], [8.46, 4.794, 18.669], [6.426, 8.215, 24.639], [10.014, 8.829, 18.387], [6.432, 9.648, 23.111], [8.184, 0.558, 22.626], [1.284, 0.615, 20.523], [2.456, 3.462, 19.38], [6.424, 4.4, 23.108], [3.134, 1.744, 20.284], [9.924, 2.967, 24.635], [2.926, 0.524, 24.575], [8.178, 7.063, 24.209], [2.925, 2.965, 24.633], [1.024, 7.224, 15.121], [9.948, 10.192, 20.993], [1.178, 8.533, 22.811], [9.922, 5.774, 24.577], [2.929, 9.649, 23.108], [6.695, 6.623, 12.898], [10.441, 9.581, 16.449], [7.634, 3.06, 14.768], [5.704, 2.225, 12.686], [4.557, 1.459, 18.075], [0.828, 3.214, 16.587], [1.255, 7.639, 18.267], [9.757, 4.672, 20.886], [9.893, 3.588, 19.389], [9.587, 7.103, 17.111], [3.104, 0.613, 14.085], [7.358, 2.397, 13.278], [7.841, 8.993, 12.228], [8.147, 7.251, 16.163], [10.065, 4.651, 16.086], [7.494, 5.699, 15.935], [8.681, 8.121, 14.783], [3.992, 10.17, 12.895], [6.13, 1.772, 20.108], [6.719, 2.869, 17.493], [3.116, 7.777, 17.988], [0.676, 10.454, 18.721], [2.803, 9.616, 17.731], [1.928, 2.204, 17.692], [4.727, 10.046, 16.951], [5.569, 2.612, 18.669], [7.176, 8.095, 17.255]]}, "structure_after_r2SCAN": {"cell_angstrom": [10.5, 10.5, 30.0], "elements": "O O Si O O O O Si Si O O Si O O O Si O O Si Si Si O O Si O O O Si O O Si Si O O O O O Si Si O O O Si Si O O Si O O Si O O O O O O O O O Si O Si Si O O O O Si Si O O Si O Hf O Hf O Hf Hf O O Hf Hf O O O O Hf O O O O O O O Hf O Hf O Hf O Hf O O Hf O O Hf O O O Hf O Hf O O O O O Hf O O O Hf O O O O Hf Hf O Hf Hf Hf O O O Hf O O O O O Hf O O O O O V O O Ge O Ge V O V O O O O O O V O O O V V O", "tags": "011101000101001110010010000011001100010010101110111010100001101011110111112211121121222211222112111112122111222222221111121112121221121222211222111111111111111111111111111", "positions_angstrom": [[2.293, 9.936, 7.337], [7.03, 0.496, 10.688], [2.815, 7.028, 11.62], [3.831, 3.412, 10.988], [10.026, 10.475, 7.542], [1.394, 6.657, 12.313], [7.614, 9.796, 6.234], [3.198, 8.731, 6.743], [0.568, 2.601, 8.81], [1.965, 0.39, 11.374], [9.346, 1.275, 5.446], [5.366, 5.95, 12.4], [1.461, 1.271, 8.818], [9.196, 4.045, 5.577], [6.237, 10.813, 15.95], [6.845, 5.88, 9.806], [9.291, 6.829, 12.27], [6.15, 9.936, 8.389], [1.002, 10.329, 8.237], [9.055, 3.824, 10.674], [3.392, 6.002, 7.619], [3.493, 7.612, 7.896], [10.25, 4.634, 11.403], [0.441, 7.893, 5.943], [5.853, 1.203, 6.428], [0.282, 7.858, 7.584], [1.754, 5.787, 7.686], [6.083, 5.442, 6.885], [7.526, 7.229, 10.378], [5.637, 5.542, 10.837], [0.398, 6.431, 8.395], [9.341, 2.633, 6.366], [7.955, 4.692, 9.862], [4.428, 0.192, 10.22], [2.081, 8.043, 5.671], [0.166, 2.857, 7.268], [4.703, 9.292, 6.261], [3.025, 4.349, 9.927], [6.062, 10.117, 6.773], [10.09, 9.16, 5.362], [8.464, 10.389, 18.576], [6.029, 2.026, 8.888], [4.377, 3.188, 12.514], [9.2, 10.286, 6.137], [0.753, 9.473, 9.612], [1.616, 3.69, 9.465], [0.554, 10.066, 11.12], [9.614, 5.577, 7.799], [9.633, 0.392, 11.08], [3.386, 10.073, 11.306], [9.724, 2.726, 9.709], [6.267, 6.156, 8.328], [3.205, 2.42, 13.31], [4.55, 5.86, 6.418], [2.844, 5.845, 10.522], [10.116, 6.56, 5.431], [7.469, 5.895, 6.112], [5.995, 3.833, 6.889], [8.076, 2.392, 7.346], [5.879, 0.538, 9.568], [2.996, 8.518, 10.988], [9.087, 5.544, 6.222], [8.184, 10.538, 11.699], [3.85, 4.76, 8.589], [0.34, 9.106, 12.377], [4.098, 6.922, 12.586], [4.92, 4.585, 13.147], [7.85, 7.463, 11.96], [6.465, 2.39, 7.371], [8.094, 0.839, 13.151], [0.238, 6.681, 9.953], [0.067, 6.217, 11.512], [6.631, 4.966, 20.668], [8.368, 1.055, 20.238], [4.868, 0.965, 22.332], [8.36, 2.227, 23.911], [9.954, 3.118, 17.428], [0.16, 9.057, 14.395], [4.939, 5.986, 20.209], [6.606, 3.378, 24.34], [6.497, 7.333, 19.968], [7.036, 8.962, 18.988], [10.106, 4.812, 22.809], [8.929, 2.772, 19.777], [4.867, 6.215, 22.327], [10.113, 0.936, 24.286], [1.357, 0.97, 22.328], [4.862, 7.474, 23.909], [4.714, 4.459, 18.66], [1.664, 10.504, 14.419], [10.116, 8.628, 24.338], [8.363, 8.943, 22.525], [4.865, 8.942, 22.52], [8.941, 7.977, 19.433], [8.203, 3.17, 11.898], [4.861, 2.227, 23.912], [5.376, 10.058, 18.539], [1.115, 6.416, 16.554], [4.043, 7.521, 19.074], [8.489, 4.275, 16.533], [4.686, 8.735, 16.427], [1.358, 2.227, 23.91], [3.681, 0.902, 15.575], [1.357, 3.694, 22.519], [1.359, 7.478, 23.905], [3.072, 10.226, 20.661], [0.851, 2.285, 15.246], [8.295, 6.173, 20.17], [6.617, 0.936, 24.283], [4.86, 3.689, 22.517], [3.11, 6.185, 24.271], [10.113, 10.064, 22.812], [8.356, 6.22, 22.328], [3.109, 4.808, 22.806], [8.358, 3.693, 22.521], [1.352, 6.218, 22.325], [2.141, 4.704, 15.772], [3.185, 5.022, 20.643], [6.668, 10.222, 20.68], [1.671, 0.711, 16.572], [3.144, 6.81, 16.693], [3.11, 8.625, 24.337], [0.98, 2.96, 19.868], [4.759, 0.715, 20.128], [1.073, 4.95, 18.26], [6.611, 6.185, 24.284], [8.643, 5.137, 18.4], [6.61, 8.626, 24.342], [10.194, 9.19, 18.227], [6.616, 10.06, 22.814], [8.368, 0.969, 22.33], [1.485, 1.021, 20.26], [2.651, 3.858, 19.093], [6.609, 4.812, 22.811], [3.317, 2.153, 20.011], [10.108, 3.379, 24.338], [3.11, 0.936, 24.279], [8.362, 7.475, 23.913], [3.109, 3.376, 24.336], [1.114, 7.537, 14.923], [10.134, 10.549, 20.685], [1.362, 8.944, 22.515], [10.107, 6.186, 24.281], [3.113, 10.06, 22.812], [6.721, 6.712, 12.868], [10.531, 9.937, 16.3], [7.784, 3.185, 14.628], [5.741, 2.272, 12.677], [4.717, 1.806, 17.824], [1.019, 3.562, 16.294], [1.426, 7.993, 18.031], [9.953, 5.068, 20.608], [10.088, 3.964, 19.139], [9.698, 7.448, 16.934], [3.157, 0.769, 13.912], [7.409, 2.424, 13.227], [7.874, 9.041, 12.136], [8.236, 7.526, 16.013], [10.245, 4.978, 15.817], [7.654, 5.954, 15.728], [8.699, 8.418, 14.631], [4.035, 10.246, 12.793], [6.314, 2.168, 19.824], [6.9, 3.199, 17.247], [3.286, 8.146, 17.686], [0.85, 10.85, 18.481], [2.957, 9.968, 17.516], [2.106, 2.571, 17.421], [4.896, 10.411, 16.705], [5.726, 2.986, 18.399], [7.195, 8.324, 17.066]]}, "run_times": ["melt and quench of 2 cells with the learned potential PET-MAD, 64 runs (171 atoms): 2,425 to 5,981 s each on 4 vCPUs (AMD EPYC, Intel Xeon).", "r²SCAN relaxation, 128 runs (171 atoms): 120 to 1,253 s each on 16 vCPUs (AMD EPYC, Intel Xeon).", "HSE06 single point, 4 runs (171 atoms): 640 to 1,909 s each on 16 vCPUs (AMD EPYC, Intel Xeon)."]}